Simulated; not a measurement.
{"material": "amorphous Si₇₁Al₂₃Y₆ oxide", "family": "silicate glasses and oxynitrides", "design": {"base": "Si", "second": "Al", "second_percent": 23, "third": "Y", "third_percent": 6, "fourth": null, "fourth_percent": 0, "nitrogen": 0}, "nominal_atomic_percent": {"Al": 8.06, "O": 64.97, "Si": 24.87, "Y": 2.1}, "method": "One cell of this glass, which learned potentials quenched from the melt and DFT then relaxed. One cell's values scatter about the glass's. Springs kept the hot anions from pairing. So fast a quench leaves more disorder than a real glass has, and the composition may really crystallise or unmix. VASP then calculated the cells in r²SCAN+rVV10 at one k-point, without spin. A cell counts as relaxed if no force is over 0.15 eV/Å. A learned potential proposes how the ions follow a strain or a field, and directions in which it slides are pinned. That can leave one cell's modulus a fifth too high. The moduli are Voigt's averages, an upper bound. Neighbours are counted within 1.32 times the cation's usual distance to its three nearest anions, and their means are over the cations. The mean bond length averages each kind of bond's median. The formation energy is from the elements' crystals and molecules, whose runs had their own cutoff and k-meshes, with no correction. The electrons' responses are plain r²SCAN's. The spectrum is of independent electrons on a finer mesh, with the empty bands raised by HSE06's shift. Tauc's line is fitted where α is 30,000 to 200,000 per cm, and no gap is given where it ends well below the cells' lowest transitions. The index is at 633 nm, from ε∞ in a finite field, with that spectrum's dispersion.", "check_against_measurements": {"summary": "Against measurements on dense films and bulk glasses of oxides and oxynitrides, this method's mean error, and its root-mean-square error in a change, were: density 1% low and 5% (45 cases); Young's modulus 18% low and 21% (29 cases); index 1% high and 3% (34 cases); dielectric constant κ 3% low and 37% (76 cases); Tauc gap 13% low and 23% (31 cases, and 1 with no value). Over amorphous materials of all sorts, they were 1% high and 2% for 50 bond lengths, and 1% high and 13% for 53 coordination numbers. No formation energy or thermal conductivity was compared.", "properties": {"density": {"bar": "met", "least_change_taken_as_resolved": "12%"}, "Young's modulus": {"bar": "missed, with an error in a change of 21% (23% among films), against a bar of 11% and 64% for predicting no change", "least_change_taken_as_resolved": "26%"}, "refractive index": {"bar": "missed, with an error in a change of 4.1% among films, against a bar of 3.5% and 19% for predicting no change", "least_change_taken_as_resolved": "7%"}, "dielectric constant κ": {"bar": "missed, with an error in a change of 37% (45% among films), against a bar of 15% and 90% for predicting no change", "least_change_taken_as_resolved": "57%"}, "Tauc gap": {"bar": "missed, with an error in a change of 23%, against a bar of 9% and 39% for predicting no change", "least_change_taken_as_resolved": "26%"}, "mean bond length": {"bar": "missed, with an error in a change of 2.7% among films, against a bar of 2% and 22% for predicting no change", "least_change_taken_as_resolved": "4%"}, "mean coordination number": {"bar": "missed, with an error in a change of 13% (15% among films), against a bar of 10% and 69% for predicting no change", "least_change_taken_as_resolved": "17%"}}}, "atoms_in_the_cell": {"Al": 8, "O": 65, "Si": 25, "Y": 2}, "density_g_per_cm3": 2.503, "youngs_modulus_gpa": 74.456, "mean_coordination": 4.143, "mean_bond_length_angstrom": 1.71, "formation_energy_ev_per_atom": -3.051, "static_dielectric_constant": 5.476, "refractive_index": 1.523, "tauc_gap_ev": 6.317, "bulk_modulus_gpa": 49.994, "shear_modulus_gpa": 29.74, "electronic_dielectric_constant": 2.291, "hse06_gap_between_levels_at_gamma_ev": 5.863, "failures": [], "structure_from_the_learned_potential": {"cubic_cell_side_angstrom": 11.25, "positions_angstrom": {"Al": [[0.125, 6.553, 7.128], [8.463, 9.424, 8.678], [1.208, 8.622, 9.211], [8.014, 0.275, 0.148], [5.464, 10.307, 0.16], [9.713, 1.873, 2.032], [9.931, 6.518, 1.53], [3.097, 0.86, 0.763]], "O": [[3.824, 10.991, 10.813], [1.692, 1.875, 5.919], [1.628, 5.903, 6.733], [4.564, 3.987, 1.138], [6.359, 6.502, 9.242], [4.536, 1.286, 1.805], [4.822, 9.655, 1.661], [10.511, 8.918, 5.328], [1.745, 6.975, 9.327], [8.981, 9.644, 3.376], [3.468, 2.346, 4.0], [5.805, 11.016, 6.248], [5.999, 6.487, 0.536], [8.443, 5.217, 9.987], [8.381, 5.805, 1.516], [3.185, 3.892, 6.168], [8.111, 0.329, 5.133], [6.287, 4.358, 5.296], [7.164, 7.925, 2.399], [7.468, 10.374, 1.334], [4.744, 10.323, 8.526], [6.254, 5.524, 2.975], [3.896, 10.932, 3.784], [10.1, 7.363, 3.254], [10.824, 5.239, 2.871], [0.404, 8.336, 7.552], [9.332, 8.488, 1.058], [0.076, 9.074, 10.488], [2.945, 4.781, 10.422], [10.641, 6.169, 5.594], [2.784, 2.419, 0.056], [4.387, 8.29, 3.951], [1.826, 0.091, 1.593], [0.656, 0.573, 3.909], [0.361, 9.483, 2.894], [11.138, 2.867, 1.909], [6.322, 10.027, 3.869], [8.399, 1.858, 0.809], [2.192, 9.98, 8.973], [4.858, 8.582, 6.561], [3.236, 1.231, 8.704], [3.97, 6.33, 5.593], [4.087, 7.227, 10.198], [9.703, 10.006, 7.661], [5.664, 2.667, 7.217], [10.346, 1.511, 5.784], [3.717, 5.439, 8.164], [6.447, 6.998, 5.141], [6.098, 3.826, 9.904], [1.333, 3.796, 4.11], [10.537, 6.339, 11.169], [8.886, 10.303, 10.304], [5.899, 1.345, 4.09], [10.386, 0.261, 1.747], [8.501, 5.489, 4.324], [9.012, 2.252, 3.58], [6.117, 8.881, 10.584], [8.149, 2.758, 6.096], [7.322, 4.657, 7.678], [10.419, 6.009, 8.446], [1.919, 4.498, 1.627], [6.348, 0.593, 10.903], [0.693, 10.778, 6.405], [7.022, 9.294, 7.86], [9.076, 7.928, 9.696]], "Si": [[4.415, 1.188, 3.432], [0.727, 4.003, 2.605], [4.938, 7.586, 5.306], [10.371, 8.941, 3.748], [9.799, 8.986, 10.813], [3.11, 5.468, 6.616], [4.825, 9.677, 3.24], [5.621, 9.806, 7.304], [3.07, 3.925, 0.596], [8.904, 1.754, 5.093], [6.562, 0.051, 4.859], [10.021, 5.951, 4.195], [3.416, 10.973, 9.175], [0.526, 0.852, 5.49], [6.88, 5.584, 4.472], [6.936, 6.42, 1.816], [7.015, 5.006, 9.219], [2.418, 2.995, 5.025], [9.668, 6.25, 9.805], [0.528, 11.083, 2.457], [5.677, 7.352, 10.452], [3.079, 6.154, 9.564], [8.11, 9.175, 2.118], [10.928, 9.582, 6.749], [6.834, 3.537, 6.593]], "Y": [[6.158, 2.671, 0.617], [4.176, 3.077, 8.597]]}}, "structure_relaxed_by_dft": {"cubic_cell_side_angstrom": 11.232, "positions_angstrom": {"Al": [[0.126, 6.552, 7.106], [8.432, 9.393, 8.669], [1.183, 8.598, 9.212], [7.998, 0.287, 0.135], [5.464, 10.299, 0.155], [9.684, 1.878, 2.024], [9.902, 6.489, 1.527], [3.113, 0.866, 0.752]], "O": [[3.824, 10.972, 10.791], [1.72, 1.836, 5.892], [1.682, 6.061, 6.686], [4.595, 4.013, 1.211], [6.357, 6.496, 9.218], [4.538, 1.284, 1.805], [4.814, 9.648, 1.648], [10.519, 8.879, 5.31], [1.717, 6.953, 9.352], [8.958, 9.602, 3.38], [3.479, 2.362, 3.985], [5.835, 11.003, 6.245], [5.961, 6.486, 0.523], [8.434, 5.203, 9.97], [8.342, 5.789, 1.504], [3.118, 3.913, 6.158], [8.139, 0.309, 5.083], [6.268, 4.341, 5.288], [7.124, 7.918, 2.384], [7.452, 10.38, 1.334], [4.729, 10.304, 8.504], [6.224, 5.527, 2.98], [3.896, 10.914, 3.785], [10.087, 7.328, 3.242], [10.801, 5.206, 2.847], [0.357, 8.323, 7.574], [9.291, 8.468, 1.058], [0.073, 9.061, 10.495], [3.006, 4.817, 10.444], [10.625, 6.12, 5.586], [2.901, 2.442, 0.018], [4.393, 8.257, 3.928], [1.809, 0.141, 1.58], [0.621, 0.55, 3.905], [0.35, 9.457, 2.851], [11.128, 2.84, 1.874], [6.319, 9.999, 3.859], [8.371, 1.869, 0.812], [2.185, 9.938, 8.969], [4.839, 8.579, 6.525], [3.189, 1.216, 8.685], [4.048, 6.277, 5.577], [4.088, 7.274, 10.139], [9.639, 9.987, 7.62], [5.588, 2.688, 7.244], [10.339, 1.543, 5.791], [3.691, 5.431, 8.159], [6.484, 7.002, 5.134], [6.081, 3.832, 9.918], [1.303, 3.763, 4.1], [10.52, 6.327, 11.155], [8.858, 10.283, 10.284], [5.91, 1.34, 4.089], [10.343, 0.258, 1.739], [8.488, 5.443, 4.308], [9.018, 2.285, 3.584], [6.138, 8.884, 10.564], [8.08, 2.699, 6.111], [7.301, 4.629, 7.672], [10.419, 5.975, 8.424], [1.933, 4.467, 1.628], [6.332, 0.604, 10.877], [0.675, 10.754, 6.408], [6.995, 9.235, 7.85], [9.069, 7.909, 9.673]], "Si": [[4.423, 1.19, 3.434], [0.722, 3.979, 2.588], [4.962, 7.568, 5.285], [10.356, 8.906, 3.731], [9.775, 8.971, 10.805], [3.119, 5.487, 6.595], [4.82, 9.654, 3.229], [5.612, 9.785, 7.287], [3.121, 3.948, 0.622], [8.893, 1.757, 5.091], [6.581, 0.041, 4.847], [10.007, 5.912, 4.183], [3.4, 10.943, 9.157], [0.52, 0.844, 5.488], [6.871, 5.567, 4.468], [6.898, 6.41, 1.807], [7.004, 4.996, 9.211], [2.412, 2.986, 5.011], [9.664, 6.233, 9.783], [0.512, 11.064, 2.44], [5.677, 7.361, 10.418], [3.079, 6.173, 9.553], [8.08, 9.163, 2.115], [10.885, 9.559, 6.74], [6.781, 3.516, 6.596]], "Y": [[6.153, 2.678, 0.631], [4.124, 3.065, 8.667]]}}, "run_times": ["melt and quench on the learned potential PET-MAD-S 1.6 (with VASP's single points, to correct its pressure), 6 runs (97 to 100 atoms): 3,152 to 6,128 s each on 4 vCPUs (AMD EPYC, Intel Xeon).", "r²SCAN+rVV10 relaxation in VASP, 6 runs (97 to 100 atoms): 342 to 1,013 s each on 16 vCPUs (AMD EPYC, Intel Xeon).", "r²SCAN response to a field in VASP, 4 runs (100 atoms): 1,465 to 2,550 s each on 16 vCPUs (AMD EPYC).", "r²SCAN+rVV10 force constants in VASP, 4 runs (100 atoms): 510 to 709 s each on 16 vCPUs (AMD EPYC, Intel Xeon).", "r²SCAN+rVV10 elastic constants in VASP, 6 runs (97 to 100 atoms): 761 to 1,887 s each on 16 vCPUs (AMD EPYC, Intel Xeon).", "HSE06 levels in VASP, 4 runs (100 atoms): 156 to 338 s each on 16 vCPUs (AMD EPYC).", "r²SCAN optical spectrum in VASP, 4 runs (100 atoms): 580 to 1,142 s each on 16 vCPUs (AMD EPYC).", "r²SCAN response to a field in VASP (again, by damped steps, as the Born charges had missed their sum rule) (100 atoms): 2,152 s on 16 vCPUs (AMD EPYC)."]}